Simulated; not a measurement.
{"formula": "Tl2UOs3O12", "space_group": "R-3m", "property": "relaxed structure and formation energy", "method": {"name": "r²SCAN", "program": "dft", "known_error": "On compounds of Pa to Cm in our tests, with or without rVV10, it missed over 50 measured formation enthalpies by 0.07 to 0.08 eV per atom and 147 volumes by 2.2% on average. Its competing phases and elements may have used any of our builds. Put on one zero, their energies agreed within 0.13 meV per atom in nine of ten, but about one magnetic run in fifty ended in another state."}, "notes": ["A learned potential took the relaxation's first steps, and DFT finished it. No distortion of lower symmetry was looked for, except any that an order of spins or orbitals brings, so the crystal may be unstable against one.", "The values with spin–orbit coupling rest on a further run, with no atom moved and the spins started along c. All the others leave it out. With Pa to Cm we haven't tested the coupling's effect on the formation energy against measurement, and it can differ much between functionals and between programs.", "The hull is built from a list of measured and predicted phases of these elements, in the same method. Most of those were relaxed by a learned potential and then loosely by DFT, which in a few left the potential's cell as it was.", "In our tests the cohesive energies of 22 transition metals missed by 0.4 eV per atom on average, and a compound carries its elements' errors in proportion.", "In our tests the cohesive energies of Th to Cm missed by up to 1 eV per atom.", "Without spin–orbit coupling, which lowers free atoms of Tl, Pb, Bi and Po, the cohesive energy is too high.", "The states at the Fermi level are averaged over about 0.1 eV.", "A label such as O1 counts that element's sites, in the structure's order.", "Our list of phases has no other structure of this formula, so none was compared.", "Uranium has no stable isotope, so this crystal is radioactive.", "Without a U, r²SCAN can turn an insulating oxide or halide with moments into a metal.", "The magnetic orders were compared without spin–orbit coupling, which is strong on Os, and can change which is lowest.", "r²SCAN can give a metal moments that are too large, or that the real one lacks, and can choose the wrong order."], "caution": "Some of these results are doubtful; see the notes after them.", "structure": {"cell": {"a": 7.187, "c": 18.633}, "sites": [["Tl", "6c", 0, 0, 0.3495], ["U", "3a", 0, 0, 0], ["Os", "9d", 0.5, 0, 0.5], ["O", "18h", 0.1241, 0.8759, 0.1785], ["O", "18h", 0.1392, 0.8608, 0.9374]], "relaxed_in": "r²SCAN", "before_relaxation": {"source": "a calculated one from the Alexandria database", "space_group": "R-3m", "cell": {"a": 7.258, "c": 18.8}, "sites": [["Tl", "6c", 0, 0, 0.3544], ["U", "3a", 0, 0, 0], ["Os", "9d", 0.5, 0, 0.5], ["O", "18h", 0.1251, 0.8749, 0.178], ["O", "18h", 0.1387, 0.8613, 0.9375]]}}, "values": {"formation_energy_eV_per_atom": -1.564, "energy_above_hull_meV_per_atom": 33, "cohesive_energy_eV_per_atom": 5.35, "band_gap_eV": 0.0, "states_at_fermi_level_per_eV_per_atom": 0.26, "unenhanced_sommerfeld_coefficient_mJ_per_K2_per_mol_of_atoms": 0.62, "density_g_per_cm3": 8.42, "volume_Å3_per_atom": 15.44, "magnetic_order": "ferrimagnetic", "kind_of_order_is_decided_in_this_method": false, "net_moment_μB_per_formula_unit": 0.8, "formation_energy_with_spin_orbit_eV_per_atom": -1.564, "band_gap_with_spin_orbit_eV": 0.0, "states_at_fermi_level_with_spin_orbit_per_eV_per_atom": 0.29, "dimensions_of_bonding": 3, "is_polar": false, "nearest_neighbours_Å": {"Os–O": 1.88, "U–O": 2.09, "Tl–O": 2.83}, "neighbours": {"Tl": "3 O at 2.83 Å [TlO₃ trigonal pyramid]", "U": "6 O at 2.09 Å [UO₆ octahedron]", "Os": "6 O (4 at 1.88 and 2 at 1.97 Å) [OsO₆ octahedron]", "O1": "2 Os at 1.88 Å (146° apart)", "O2": "1 Os at 1.97 Å, 1 U at 2.09 Å and 1 Tl at 2.83 Å"}, "shortest_distances_of_other_pairs_Å": {"Os–Os": 3.59, "U–Os": 3.73, "Tl–Os": 3.99}, "lowest_mixture_of_other_formulas": [{"formula": "TlOs2O6", "space_group": "R-3m", "share_of_atoms": 0.724, "formation_energy_eV_per_atom": -1.128, "structure_is_by_analogy": true}, {"formula": "Tl2U2O7", "space_group": "Imma", "share_of_atoms": 0.169, "formation_energy_eV_per_atom": -2.669, "structure_is_by_analogy": true}, {"formula": "U13O34", "space_group": "Amm2", "share_of_atoms": 0.09, "formation_energy_eV_per_atom": -3.469, "structure_is_from": "the Materials Project"}, {"formula": "OsO2", "space_group": "P4_2/mnm", "share_of_atoms": 0.017, "formation_energy_eV_per_atom": -1.048, "structure_is_from": "the Materials Project"}], "energy_above_that_mixture_meV_per_atom": 33}, "notes_on_the_results": {"notes": ["Through its 3 O, Tl shares corners with 3 U and 3 Os. Through its 6 O, U shares corners with 6 Tl and 6 Os. Through its 6 O, Os shares corners with 2 Tl, 2 U and 4 Os (Os–O–Os 146°).", "The formation energy is relative to hcp Tl, α-U, hcp Os and O₂ molecules.", "The magnetic order is undecided, since the lowest states are too close to rank with confidence.", "In its magnetic order, a distortion strains the crystal by up to 0.3% and shifts atoms by up to 0.03 Å, which is averaged out in the structure that is given."]}, "run_times": {"relaxation_and_ground_state": ["The learned potential PET-OMat, first guess at the structure, which DFT may not use (18 atoms): 7 s on 4 vCPUs (Intel Xeon).", "r²SCAN single point, 5 runs (18 atoms): from 11 s (50 k-points, spin-polarised) to 26 s (100 k-points, light settings) on 4 vCPUs, summing to 84 s.", "r²SCAN single point, 3 runs (spin-polarised, light settings): from 7 s (18 atoms, 100 k-points) to 38 s (36 atoms, 50 k-points) on 16 vCPUs, summing to 57 s.", "r²SCAN relaxation, 9 runs: from 27 s (18 atoms, 162 k-points, 8 steps) to 11 min (36 atoms, 200 k-points, spin-polarised, 4 steps) on 16 vCPUs, summing to 32 min.", "r²SCAN single point, 2 runs (36 atoms, 64 k-points, spin-polarised, light settings): 2.3 min each on 16 vCPUs (Intel Xeon).", "r²SCAN single point (18 atoms, 50 k-points, spin-polarised): 2.6 min on 4 vCPUs (Intel Xeon).", "r²SCAN single point with band energies (18 atoms, 400 k-points, bands at 239 k-points, spin-polarised): 34 s on 16 vCPUs (AMD EPYC).", "r²SCAN single point with density of states (18 atoms, 4×4×4 k-mesh, 8×8×8 k-mesh for the density of states, spin-polarised): 18 s on 16 vCPUs (Intel Xeon).", "r²SCAN+SOC single point with density of states (18 atoms, 4×4×4 k-mesh, 8×8×8 k-mesh for the density of states): 73 s on 16 vCPUs (AMD EPYC).", "Together these used 11 vCPU-hours."]}}